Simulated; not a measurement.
{"formula": "Mg2[B2O4(OH)](OH)", "space_group": "P2_1/c", "property": "relaxed structure and formation energy", "method": {"name": "r²SCAN", "program": "dft", "known_error": "On oxides and halides in our tests, it missed measured formation enthalpies by 0.07 eV per atom and volumes by 1% on average. Its competing phases and elements may have used any of our builds. Put on one zero, their energies agreed within 0.13 meV per atom in nine of ten, but about one magnetic run in fifty ended in another state."}, "notes": ["The hull is built from a list of measured and predicted phases of these elements, in the same method. Most of those were relaxed by a learned potential and then loosely by DFT, which in a few left the potential's cell as it was.", "A label such as Mg1 counts that element's sites, in the structure's order.", "The formation energy is relative to hcp Mg, H₂ molecules, α-rhombohedral B and O₂ molecules.", "Our list of phases has no other structure of this formula, so none was compared.", "The gap in r²SCAN is typically 20 to 30% too narrow, by our tests."], "structure": {"cell": {"a": 3.12, "b": 10.386, "c": 12.582, "beta": 95.99}, "sites": [["Mg", "4e", 0.2089, 0.0788, 0.4125], ["Mg", "4e", 0.2632, 0.6371, 0.4953], ["H", "4e", 0.186, 0.118, 0.1951], ["H", "4e", 0.358, 0.7421, 0.1616], ["B", "4e", 0.1241, 0.0485, 0.8066], ["B", "4e", 0.2613, 0.1685, 0.6379], ["O", "4e", 0.1044, 0.0502, 0.2475], ["O", "4e", 0.218, 0.0439, 0.9142], ["O", "4e", 0.2247, 0.1551, 0.748], ["O", "4e", 0.2761, 0.2082, 0.1007], ["O", "4e", 0.2804, 0.0621, 0.5763], ["O", "4e", 0.2936, 0.7054, 0.0912]], "relaxed_in": "r²SCAN", "before_relaxation": {"source": "a measured one from the Crystallography Open Database", "space_group": "P2_1/c", "cell": {"a": 3.134, "b": 10.415, "c": 12.586, "beta": 95.92}, "sites": [["Mg", "4e", 0.2103, 0.0792, 0.4124], ["Mg", "4e", 0.2652, 0.6372, 0.4957], ["H", "4e", 0.179, 0.113, 0.197], ["H", "4e", 0.346, 0.734, 0.152], ["B", "4e", 0.1212, 0.0479, 0.8063], ["B", "4e", 0.259, 0.1681, 0.6379], ["O", "4e", 0.1062, 0.0504, 0.2478], ["O", "4e", 0.2182, 0.0433, 0.914], ["O", "4e", 0.2185, 0.1551, 0.7477], ["O", "4e", 0.2743, 0.2087, 0.1005], ["O", "4e", 0.28, 0.062, 0.5762], ["O", "4e", 0.2926, 0.7052, 0.0913]]}}, "values": {"formation_energy_eV_per_atom": -2.427, "energy_above_hull_meV_per_atom": 0, "cohesive_energy_eV_per_atom": 5.55, "band_gap_eV": 6.34, "gap_is_direct": true, "least_direct_gap_eV": 6.34, "density_g_per_cm3": 2.76, "volume_Å3_per_atom": 8.45, "magnetic_order": "none", "dimensions_of_bonding": 3, "is_polar": false, "nearest_neighbours_Å": {"H–O": 0.97, "B–O": 1.35, "Mg–O": 2.03}, "neighbours": {"Mg1": "6 O at 2.04 to 2.16 Å [MgO₆ octahedron, angles 83 to 100°]", "Mg2": "6 O at 2.03 to 2.20 Å [MgO₆ octahedron, angles 81 to 96°]", "H1": "1 O at 1.02 Å, facing 1 O at 1.56 Å (O–H···O 171°)", "H2": "1 O at 0.97 Å, facing 1 O at 1.95 Å (O–H···O 144°)", "B1 and B2": "3 O at 1.35 to 1.41 Å", "O1": "1 H at 1.02 Å, 1 B at 1.39 Å and 1 Mg at 2.09 Å", "O2 and O5": "1 B at 1.35 to 1.36 Å and 3 Mg at 2.06 to 2.20 Å", "O3": "2 B at 1.38 and 1.41 Å (130° apart)", "O4": "1 B at 1.37 Å and 2 Mg at 2.10 and 2.11 Å", "O6": "1 H at 0.97 Å and 3 Mg (1 at 2.03 and 2 at 2.04 Å)"}, "shortest_distances_of_other_pairs_Å": {"Mg–Mg": 3.12}, "lowest_mixture_of_other_formulas": [{"formula": "Mg2B2O5", "space_group": "P2_1/c", "share_of_atoms": 0.562, "formation_energy_eV_per_atom": -2.85, "structure_is_from": "the Materials Project"}, {"formula": "MgB2O(OH)6", "space_group": "P4_2/n", "share_of_atoms": 0.333, "formation_energy_eV_per_atom": -1.815, "structure_is_from": "the Materials Project"}, {"formula": "Mg(OH)2", "space_group": "P-3m1", "share_of_atoms": 0.104, "formation_energy_eV_per_atom": -1.871, "structure_is_from": "the Materials Project"}], "energy_above_that_mixture_meV_per_atom": -24}, "measured": ["Measured at an unlisted temperature: a = 3.134 Å, b = 10.415 Å, c = 12.586 Å and β = 95.92° (Grice, The Canadian Mineralogist, 2008; COD 9010670). The relaxed volume is 0.8% smaller. In the measured cell, the relaxed fractional coordinates put every atom but H within 0.02 Å of its measured place, and every H within 0.15 Å. A measured place of H is often rough, above all where it was found with X-rays, which hardly see H and put it too near the atom that it is bonded to.", "Measured: density 2.62 g/cm³ (szaibelyite).", "Measured: density 2.69 g/cm³ (ascharite).", "Measured: density 2.6 g/cm³ (szaibelyite).", "Measured: volume 8.51 Å³/atom (diffraction).", "Measured: volume 8.50 Å³/atom (diffraction)."], "notes_on_the_results": {"notes": ["DFT reaches this structure both by itself and after a learned potential has taken the relaxation's first steps. No distortion of lower symmetry was looked for, except any that an order of spins or orbitals brings, so the crystal may be unstable against one.", "Through its 6 O, Mg1 shares edges with 4 Mg, and corners with 2 Mg (Mg–O–Mg 120 to 121°) and 4 B. Through its 6 O, Mg2 shares edges with 4 Mg, and corners with 2 Mg (Mg–O–Mg 120 to 121°) and 5 B. Through its 3 O, B1 shares corners with 4 Mg and 1 B (B–O–B 130°). Through its 3 O, B2 shares corners with 5 Mg and 1 B (B–O–B 130°).", "The relaxed crystal is itself among the listed phases, one from the Materials Project, and the Materials Project or the COD lists a sample in its space group.", "No moments survive from a start with parallel spins.", "The band gap is direct, at Γ. The valence bands are as high at the zone-boundary point k = (0, 0, 0.5), to within 0.01 eV. Here k is in the reciprocal axes of the conventional cell."]}, "run_times": {"relaxation_and_ground_state": ["The learned potential PET-MAD, first guess at the structure, which DFT may not use (48 atoms): 18 s on 4 vCPUs (AMD EPYC).", "r²SCAN single point, 3 runs (48 atoms): from 12 s (28 k-points, spin-polarised) to 21 s (108 k-points) on 16 vCPUs (AMD EPYC), summing to 46 s.", "r²SCAN relaxation, 2 runs (48 atoms): 11 s (20 k-points, 6 steps) and 17 s (28 k-points, 5 steps) on 16 vCPUs (AMD EPYC).", "r²SCAN single point with band energies, 2 runs (48 atoms, 28 k-points): 11 s (bands at 11 k-points) and 24 s (bands at 71 k-points) on 16 vCPUs (AMD EPYC).", "Together these used 30 vCPU-minutes."]}}